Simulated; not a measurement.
{"formula": "CeThN2Te", "space_group": "I4mm", "property": "refractive index and optical absorption", "method": {"name": "r²SCAN by independent particles, moved to HSE06's gap, without excitons, local fields, phonons or spin–orbit coupling", "program": "dft", "known_error": "In our tests on 54 crystals with direct gaps over 1.2 eV, it missed the refractive index measured below the gap by 3% on average, while Abbe numbers were about a quarter too high, and absorption near the edge was often only half the measured."}, "notes": ["If p, d or f levels of Te form a band edge, spin–orbit coupling mixes them, which can brighten a weak or forbidden transition, though not one that parity forbids, and can shrink the spread between polarisations. r²SCAN misplaces the f levels of Ce, so the transitions from or to them are unreliable.", "The onsets share the error of HSE06's gap. In our three tests on gaps that end in an empty f level, HSE06 without spin–orbit coupling lay 0 to 1.1 eV above the measured optical gap.", "Coordinates of k are in the reciprocal axes of the conventional cell.", "The remaining notes are on the crystal's structure and ground state.", "With spin–orbit coupling a gap in r²SCAN is usually too narrow, so it needn't be nearer the real one than the gap without."], "caution": "Some of these results are doubtful; see the notes after them.", "values": {"refractive_index_at_long_wavelengths": 3.13, "electronic_permittivity": 9.77, "refractive_index_at_589_nm": 3.76, "refractive_index_at_589_nm_by_polarisation": {"across c": 3.8, "along c": 3.71}, "birefringence_at_long_wavelengths": 0.228, "birefringence_at_589_nm": 0.089, "abbe_number": null, "onset_of_direct_absorption_at_1_per_μm_eV": 1.69, "onset_above_band_gap_eV": 0.1, "onset_of_direct_absorption_at_10_per_μm_eV": 1.95, "direct_absorption_at_589_nm_per_μm": 16, "efficiency_of_an_ideal_solar_cell_0.5_μm_thick_by_direct_absorption_percent": 27.1}, "structure": {"cell": {"a": 4.054, "c": 12.987}, "sites": [["Ce", "2a", 0, 0, 0], ["Th", "2a", 0, 0, 0.3276], ["N", "4b", 0, 0.5, 0.4174], ["Te", "2a", 0, 0, 0.6645]], "relaxed_in": "r²SCAN", "starting_structure": "a calculated one from the Alexandria database"}, "ground_state": {"method": "r²SCAN", "program": "dft", "energy_above_hull_meV_per_atom": 5, "magnetic_order": "none"}, "notes_on_the_results": {"notes": ["Every transition is moved up by 0.73 eV, which makes the least direct gap 1.67 eV, as in HSE06. The band gap in HSE06 is 1.59 eV, and without phonons nothing is absorbed between the two.", "The transition across r²SCAN's least direct gap, at a point near k = (0.13, 0, 0), is weak: its Kane energy 2|p|²/m is 0.04 eV, as a mean over polarisations (0.06 across c and 0.00 along c). The first transition at that point whose mean Kane energy is 1 eV or more lies 1.86 eV higher.", "Some polarisation reaches 1 per μm at 1.68 eV, and at 1.86 eV all of them do, a spread of 0.18 eV. By axis, it is first reached at 1.68 eV across c and 1.86 eV along c.", "Up to 9 eV, the mean ε₂, smoothed by 0.1 eV, has peaks of 9.6 at 2.6 eV, 12 at 5.5 eV and 7.8 at 7.2 eV.", "Light of 589 nm lies above the direct gap, so the index there is the real part of a complex one, which we haven't tested and which can change fast with the wavelength. The mean index doesn't rise from 656 nm to 486, where it is 3.84 and 3.57, so it has no Abbe number.", "Sunlight (AM1.5G) offers 25.8 mA/cm² above the band gap of 1.59 eV, of which a film 500 nm thick on a mirror, with no reflection at its front, absorbs 22.8 by direct transitions. With only the radiative loss of a perfect absorber with that gap, a film's efficiency would be 27.1%.", "Spin–orbit coupling, which is left out, narrows the least direct gap by 0.37 eV, and may move the onsets by as much. A solar cell's efficiency could be far from this one.", "The remaining notes are on the crystal's structure and ground state.", "Without spin–orbit coupling, a narrow gap in r²SCAN of a compound of Sb, Te, Hg or Tl can be too wide as well as too narrow."]}, "run_times": {"this_property": ["HSE06 single point with band energies (5 atoms, 147 k-points, bands at 8 k-points): 84 s on 16 vCPUs (AMD EPYC).", "r²SCAN single point with independent-particle optics (5 atoms, 288 k-points, 144-point k-mesh for the optics, 70 bands, k·p interpolation between the k-points): 29 s on 4 vCPUs (AMD EPYC).", "r²SCAN single point with independent-particle optics (5 atoms, 288 k-points, 1 k-point for the optics, 32 empty bands): 15 s on 4 vCPUs (AMD EPYC).", "Together these used 25 vCPU-minutes."]}}